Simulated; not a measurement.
{"formula": "V6W5Mo", "space_group": "Immm", "property": "plasma frequency and Fermi velocity", "method": {"name": "r²SCAN", "program": "The DFT code and BoltzTraP2 26.3.1", "known_error": "In our tests on 28 metals, its plasma frequencies missed the measured ones by 13% in the median and were mostly too high, most of all in the magnets Fe and FeSn, at 1.7 and 2.6 times the measured."}, "notes": ["BoltzTraP2 interpolated the bands from 12926 irreducible k-points. The sums over the Fermi surface are at 300 K, without spin–orbit coupling. The plasma frequency is Drude's, unscreened. All electrons are taken to have one mean free path λ, which isn't calculated. Correlations that make electrons heavier are left out."], "structure": {"cell": {"a": 4.337, "b": 6.123, "c": 13.004}, "sites": [["V", "4g", 0, 0.2512, 0], ["V", "8l", 0, 0.2494, 0.3337], ["W", "2b", 0, 0.5, 0.5], ["W", "4i", 0, 0, 0.1664], ["W", "4j", 0.5, 0, 0.3324], ["Mo", "2c", 0.5, 0.5, 0]], "relaxed_in": "r²SCAN", "starting_structure": "a calculated one from the Alexandria database"}, "values": {"plasma_frequency_eV": 7.15, "rms_fermi_velocity_1e5_m_per_s": 5.73, "resistivity_times_mean_free_path_1e-16_ohm_m2": 6.4, "lowest_plasma_frequency_eV": 6.91, "highest_plasma_frequency_eV": 7.61, "resistivity_times_mean_free_path_along_best_axis_1e-16_ohm_m2": 5.81, "resistivity_times_mean_free_path_along_worst_axis_1e-16_ohm_m2": 6.82}, "ground_state": {"method": "r²SCAN", "program": "dft", "energy_above_hull_meV_per_atom": 5, "magnetic_order": "none"}, "notes_on_the_results": {"notes": ["The plasma frequency is 7.61 eV along b, 6.91 along c and 6.91 along a, with a root mean square of 7.15. On their own k-mesh, these sums have 0.86 states per eV and atom at the Fermi level.", "The resistivity times λ is 5.81 × 10⁻¹⁶ Ω m² along b, 6.65 along c and 6.82 along a, with a harmonic mean of 6.40."]}, "run_times": {"this_property": ["r²SCAN single point with band energies, 26 runs (12 atoms, 243 k-points): from 8 s (bands at 77 k-points) to 42 s (bands at 1,058 k-points) on 16 vCPUs (AMD EPYC), summing to 12 min.", "BoltzTraP2, band interpolation and Boltzmann transport, 4 runs (12 atoms, 14 bands): from 8 s (77 irreducible k-points) to 15 s (1,331 irreducible k-points) on 4 vCPUs (AMD EPYC), summing to 45 s.", "BoltzTraP2, band interpolation and Boltzmann transport, 2 runs (12 atoms, 14 bands): 81 s (4,232 irreducible k-points) and 11 min (12,926 irreducible k-points) on 32 vCPUs (AMD EPYC).", "Together these used 9.7 vCPU-hours."]}}